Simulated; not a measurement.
{"formula": "KHgMnCl5", "space_group": "C2/c", "property": "magnetic ordering temperature, exchange couplings and magnons", "method": {"name": "r²SCAN+U+rVV10 (U = 1.7 eV on Mn) fit to collinear orders' energies, with a classical Monte Carlo", "program": "The DFT code and UppASD 6.0.2", "known_error": "On oxides and fluorides with a U it was mostly too low, and came within a quarter of the measured ordering temperature for 7 of 9 in our first test but only 1 of 11 in a second, where it gave 0.1 to 2 times the measured one, and it was far too high for a ferromagnetic iodide."}, "notes": ["The couplings are from the energies of collinear orders, with the relaxed crystal held. 16 runs were made, in cells of up to 32 atoms. The k-meshes have 12 to 27 points.", "The magnons are from linear spin-wave theory without anisotropy.", "The Curie–Weiss temperature is much rougher than an ordering temperature, and can have the wrong sign where couplings compete.", "A coupling's neighbours are the number of such pairs that an atom of its first site has, on average.", "With the same couplings, quantum spins S would have mean-field and Curie–Weiss temperatures (S + 1)/S times as large as these classical ones.", "With a U the couplings and magnons may still be too strong. Classical spins order too low, which can hide that in the temperature.", "The values leave out spin–orbit coupling.", "The remaining notes are on the crystal's structure and ground state.", "In our tests on five chlorides and bromides, the gap in r²SCAN with a U was up to 1.5 eV too narrow.", "r²SCAN+U+rVV10 can choose the wrong magnetic order, or give one to a crystal that really has none."], "caution": "Some of these results are doubtful; see the notes after them.", "values": {"neel_temperature_K": 4.7, "mean_field_temperature_K": 6.3, "curie_weiss_temperature_K": -6.3, "model_keeps_the_order": true, "magnon_bandwidth_meV": 0.65, "fastest_magnon_speed_km_per_s": 0.47, "slowest_magnon_speed_km_per_s": 0.25, "mean_spins_with_what_they_induce_μB": {"Mn": 5.0}, "chief_couplings": [{"pair": "Mn–Mn", "distance_Å": 5.28, "neighbours": 2, "spins": "opposed", "J_meV": -0.2}, {"pair": "Mn–Mn", "distance_Å": 7.41, "neighbours": 4, "spins": "opposed", "J_meV": -0.26}, {"pair": "Mn–Mn", "distance_Å": 7.51, "neighbours": 2, "spins": "opposed", "J_meV": -0.09}]}, "structure": {"cell": {"a": 8.718, "b": 11.974, "c": 9.06, "beta": 111.17}, "sites": [["K", "4e", 0, 0.3537, 0.25], ["Hg", "4a", 0, 0, 0], ["Mn", "4e", 0, 0.6825, 0.25], ["Cl", "4e", 0, 0.0899, 0.25], ["Cl", "8f", 0.1303, 0.2053, 0.6169], ["Cl", "8f", 0.1769, 0.4327, 0.9544]], "relaxed_in": "r²SCAN+U+rVV10 (U = 1.7 eV on Mn)", "starting_structure": "a calculated one from the Alexandria database"}, "ground_state": {"method": "r²SCAN+U+rVV10", "program": "dft", "energy_above_hull_meV_per_atom": 59, "magnetic_order": "antiferromagnetic"}, "notes_on_the_results": {"notes": ["They are fitted to E = −Σ J e·e over pairs of unit vectors, so a positive J favours parallel spins. There are 7 couplings, out to 9.1 Å, which take in those of longer bonds. Of the couplings, 4 are too small to tell from none, and taken as none. The fit misses the energies by 0.10 meV per spin, where those energies span 1.7 meV per spin. So large a misfit could hide weak couplings that matter, so the results are rough.", "All of one atom's couplings add up to: Mn +1.62 meV. In such a sum each counts as positive where it favours this order. In the model, parallel spins lie 1.6 meV per spin above this order, with the structure held.", "In the model this order is stable against every small turn, so no spiral, canting or other order lies lower."]}, "run_times": {"this_property": ["r²SCAN+U+rVV10 single point, 16 runs (spin-polarised): from 10 s (16 atoms, 3×3×3 k-mesh) to 40 s (32 atoms, 12 k-points) on 16 vCPUs, summing to 5.4 min.", "UppASD, classical Heisenberg Monte Carlo temperature scan with the model's ground state and spin waves (4 spins and 16 couplings per cell, supercells of some thousands of spins): 19 s on 16 vCPUs (AMD EPYC).", "Together these used 91 vCPU-minutes."]}}